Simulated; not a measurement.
{"formula": "CdSiSb2", "space_group": "I-42d", "property": "orbital make-up of the electronic states", "method": {"name": "r²SCAN+rVV10, with Löwdin's projections of the states", "program": "our DFT code", "known_error": "In our tests on 61 crystals, our DFT code and VASP agreed within 0.05 eV on a centre and 1 point on a share nine times in ten, but another choice of orbitals often changes a share by 10 to 60% of itself, and typically moves a centre by 0.1 eV, or by 0.3 for an early metal's d and 0.7 for a metal's p."}, "notes": ["Our DFT code projects the states on free atoms' orbitals, made orthogonal by Löwdin's method, and our own script averages over energy, so counts and shares are approximate.", "A shell's centre is the mean energy of the middle 80% of its filled states, over all its element's atoms, and its marks are the means around their 10% and 90% points. Its count includes its share of the bonds, so a formally empty shell has one too.", "In our tests against measurement (in arXiv:1505.05245 and arXiv:2007.11150), r²SCAN put the d states of Zn and Cd 1.6 to 3.2 eV too high.", "Energies are from the valence-band top, and states are counted down to −17 eV. A shell may have gaps between its marks, so its centre is a mean and needn't be a level. Weight in a distant band can pull a mark far out, and the centre too.", "The shares of the highest filled and the lowest empty state are means over any states that are degenerate with them. Those within 0.3 eV can differ, since a flatter band nearby can outweigh that state.", "These states are calculated without spin–orbit coupling, which would split Sb 5p.", "The remaining notes are on the crystal's structure and ground state.", "Without spin–orbit coupling, a narrow gap in r²SCAN+rVV10 of a compound of Sb, Te, Hg or Tl can be too wide as well as too narrow.", "With spin–orbit coupling a gap in r²SCAN+rVV10 is usually too narrow, so it needn't be nearer the real one than the gap without."], "caution": "Some of these results are doubtful; see the notes after them.", "structure": {"cell": {"a": 6.318, "c": 11.984}, "sites": [["Cd", "4a", 0, 0, 0], ["Si", "4b", 0, 0, 0.5], ["Sb", "8d", 0.2788, 0.25, 0.125]], "relaxed_in": "r²SCAN+rVV10", "starting_structure": "a calculated one from the Alexandria database"}, "values": {"filled_shells": {"Cd 4d": {"electrons_per_atom": 10.0, "centre_eV": -8.91, "lower_mark_eV": -9.3, "upper_mark_eV": -8.6}, "Si 3p": {"electrons_per_atom": 2.6, "centre_eV": null, "lower_mark_eV": null, "upper_mark_eV": -1.8}, "Sb 5s": {"electrons_per_atom": 1.7, "centre_eV": -9.52, "lower_mark_eV": -11.5, "upper_mark_eV": -4.4}, "Sb 5p": {"electrons_per_atom": 3.8, "centre_eV": -2.77, "lower_mark_eV": -6.5, "upper_mark_eV": -0.8}}, "shares_within_0.3_eV_of_the_valence_band_top_percent": {"Sb 5p": 84, "Si 3p": 7, "Cd 4d": 2, "Sb 5s": 1, "the rest": 7}, "shares_within_0.3_eV_of_the_conduction_band_bottom_percent": {"Sb 5p": 30, "Sb 5s": 16, "Si 3p": 11, "the rest": 43}, "shares_of_the_highest_filled_state_percent": {"Sb 5p": 87, "Si 3p": 6, "Cd 4d": 2, "the rest": 5}, "shares_of_the_lowest_empty_state_percent": {"Sb 5s": 34, "Sb 5p": 12, "the rest": 54}}, "ground_state": {"method": "r²SCAN+rVV10", "program": "our DFT code", "energy_above_hull_meV_per_atom": 79, "magnetic_order": "none"}, "notes_on_the_results": {"notes": ["Part of Si 3p lies far down, among the s bands, which pull its lower mark down to −9.8 eV, and can pull its centre too, which comes out at −4.37 eV, so neither is given as a value.", "The rest of the states lies in shells that aren't named, such as most elements' outer s, or in no orbital, as between the atoms. At the conduction-band bottom it is so large that the named shells are a poor description. Most metals' empty p shells aren't projected on, so their neighbours' counts and shares take in part of that weight."]}, "run_times": {"this_property": ["Our DFT code, r²SCAN+rVV10 single point with density of states (8 atoms, 6×6×6 k-mesh, 10×10×10 k-mesh for the density of states): 23 s on 16 vCPUs (AMD EPYC)."]}}